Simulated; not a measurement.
{"formula": "Pb2TiO4", "space_group": "Pnma", "property": "Seebeck coefficient against doping and temperature", "of": {"carriers": "holes"}, "method": {"name": "Boltzmann equation at a constant relaxation time, on HSE06's bands with spin–orbit coupling, as our own script fitted them to its levels and r²SCAN's", "program": "The DFT code and BoltzTraP2 26.3.1", "known_error": "In our only tests with gaps over 1 eV in r²SCAN, on three oxides and TiCoSb, whose gaps reach 2.2 eV, it fell short of all 14 measured coefficients, typically by a third. Our checks add no k-points between the lines that a note describes, so a value can occasionally be off by several times what they show, above all where many bands cross near an edge, as in a supercell."}, "notes": ["Each mass is that of one parabolic band with as many holes and the same conductivity or Seebeck coefficient.", "The values without an axis are for grains of all orientations side by side.", "While one sign of carrier conducts, the coefficient depends on how the relaxation time changes with energy, and not on its length. The second set of values has scattering in proportion to the density of states, which in doped crystals missed measurements by more, nearly always falling short, and sometimes had the wrong sign.", "The highest power factor is sought among the dopings of 10¹⁷ to 10²¹ per cm³ that give the coefficient the carriers' own sign, and leave the Fermi level within 0.5 eV of the gap.", "Doping only moves the Fermi level in the static crystal's bands, which is crude at 10²¹ per cm³. Phonon drag and polarons are left out, and whether the crystal can be so doped or so heated isn't calculated.", "The remaining notes are on the crystal's structure and ground state.", "The gap in r²SCAN is typically 20 to 30% too narrow, by our tests.", "With spin–orbit coupling a gap in r²SCAN is usually too narrow, so it needn't be nearer the real one than the gap without."], "caution": "The crystal's structure or ground state is in some doubt; see the notes after the results.", "structure": {"cell": {"a": 11.866, "b": 7.437, "c": 5.643}, "sites": [["Pb", "4a", 0, 0, 0], ["Pb", "4c", 0.2194, 0.25, 0.4924], ["Ti", "4c", 0.4015, 0.25, 0.9314], ["O", "4c", 0.0416, 0.25, 0.708], ["O", "4c", 0.4111, 0.25, 0.2548], ["O", "8d", 0.1672, 0.5589, 0.2909]], "relaxed_in": "r²SCAN", "starting_structure": "a calculated one from the Alexandria database"}, "values": {"net_doping_per_cm3": [1e+18, 1e+19, 1e+20, 1e+21], "seebeck_coefficient_microvolt_per_K": {"300 K": [612, 414, 223, 69], "600 K": [698, 500, 304, 126], "900 K": [748, 550, 352, 165]}, "seebeck_coefficient_with_scattering_by_density_of_states_microvolt_per_K": {"300 K": [560, 363, 176, 29], "600 K": [645, 447, 252, 78], "900 K": [696, 498, 301, 119]}, "seebeck_coefficient_by_axis_microvolt_per_K": {"a": {"300 K": [609, 411, 218, 64], "600 K": [687, 489, 292, 109], "900 K": [728, 530, 332, 140]}, "b": {"300 K": [606, 408, 216, 51], "600 K": [678, 480, 283, 94], "900 K": [717, 519, 321, 128]}, "c": {"300 K": [620, 423, 232, 86], "600 K": [722, 524, 329, 153], "900 K": [777, 579, 382, 194]}}, "conductivity_over_relaxation_time_1e18_per_ohm_m_s": {"300 K": [0.018, 0.18, 1.8, 15], "600 K": [0.016, 0.16, 1.5, 13], "900 K": [0.013, 0.13, 1.3, 12]}, "conductivity_over_relaxation_time_by_axis_1e18_per_ohm_m_s": {"a": {"300 K": [0.011, 0.11, 1.1, 8.7], "600 K": [0.0092, 0.092, 0.9, 7.4], "900 K": [0.0074, 0.074, 0.73, 6.1]}, "b": {"300 K": [0.023, 0.22, 2.2, 17], "600 K": [0.018, 0.18, 1.7, 13], "900 K": [0.014, 0.14, 1.3, 11]}, "c": {"300 K": [0.02, 0.2, 2.0, 20], "600 K": [0.02, 0.2, 2.0, 20], "900 K": [0.019, 0.19, 1.9, 19]}}, "fermi_level_below_the_valence_band_top_eV": {"300 K": [-0.12, -0.06, 0.01, 0.13], "600 K": [-0.3, -0.18, -0.05, 0.11], "900 K": [-0.5, -0.32, -0.14, 0.08]}, "conductivity_mass_in_electron_masses": {"300 K": [1.6, 1.6, 1.6, 1.9], "600 K": [1.8, 1.8, 1.8, 2.1], "900 K": [2.1, 2.1, 2.1, 2.4]}, "seebeck_mass_in_electron_masses": {"300 K": [2.5, 2.5, 2.5, 2.4], "600 K": [2.4, 2.4, 2.4, 2.4], "900 K": [2.4, 2.4, 2.4, 2.3]}, "highest_power_factor_over_relaxation_time_1e10_W_per_m_K2_s": {"300 K": 10, "600 K": 22, "900 K": 33}, "doping_at_that_power_factor_per_cm3": {"300 K": 3e+20, "600 K": 6e+20, "900 K": 1e+21}, "seebeck_coefficient_at_that_power_factor_microvolt_per_K": {"300 K": 148, "600 K": 160, "900 K": 168}, "gap_of_these_bands_eV": 3.27}, "ground_state": {"method": "r²SCAN", "program": "dft", "energy_above_hull_meV_per_atom": 104, "magnetic_order": "none"}, "notes_on_the_results": {"notes": ["The bands are r²SCAN's, corrected by a fit to HSE06's own levels at 35 k-points. Near the edges the fit misses a point that is left out of it by about 4 meV, on average.", "The bands have a gap of 3.27 eV, against a gap of 2.62 eV in r²SCAN with spin–orbit coupling.", "Within 0.3 eV of their top, the valence bands have maxima at a point near k = (0, 0.33, 0) (2 valleys) and at the zone-boundary point k = (0.5, 0.5, 0) (one valley, 0.18 eV lower). Here k is in the reciprocal axes of the conventional cell. Valleys with a barrier of under 15 meV between them count as one. Where two bands cross, the interpolation can make the crossing look like a valley.", "The sums count the calculated bands' states within 1.2 eV of the band edges, with BoltzTraP2's limit on the Fermi function's argument (fd._FD_XMAX) set to 60. For the second set, our script finds the mean squared velocity at each energy in bins of 0.005 meV, on up to eight randomly shifted k-meshes.", "BoltzTraP2 interpolated the bands from 666 k-points that symmetry leaves distinct, and misses further points near the edges by about 1 meV. The crystal's lattice planes lie up to 11.9 Å apart, so each k-point near a band edge was put on a line of 16 across the zone, at right angles to those planes. As a check, the sums were repeated with lines of half as many, and with a Fourier series that is smoother from one line to the next, each time with other random shifts. That changes the given tables of Seebeck coefficients and conductivities by 5% or less, with a coefficient's size taken as at least 86 μV/K and at most 500.", "The remaining notes are on the crystal's structure and ground state.", "Another structure of this formula, one built by analogy in space group P4_2/mbc, lies 84 meV per atom below the crystal."]}, "run_times": {"this_property": ["r²SCAN+SOC single point with band energies, 7 runs (28 atoms, 16 k-points): from 24 s (bands at 5 k-points) to 2.0 min (bands at 47 k-points) on 16 vCPUs, summing to 8.6 min.", "Gaussian-process model of a hybrid's correction to the bands, 3 runs: 2 s each on 4 vCPUs (AMD EPYC), summing to 6 s.", "HSE06+SOC single point with band energies, 5 runs (28 atoms, 8 k-points, bands at 6 k-points, light settings): 62 s to 3.0 min each on 32 vCPUs, summing to 13 min.", "r²SCAN+SOC single point with band energies, 9 runs (28 atoms, 16 k-points, bands at 54 k-points): 81 s to 4.3 min each on 16 vCPUs (Intel Xeon), summing to 24 min.", "BoltzTraP2, band interpolation and Boltzmann transport, 3 runs (28 atoms, 16 bands): from 19 s (358 irreducible k-points) to 28 s (666 irreducible k-points) on 4 vCPUs (AMD EPYC), summing to 67 s.", "BoltzTraP2, band interpolation and search for valleys (28 atoms, 16 bands, 186 irreducible k-points): 2 s on 4 vCPUs (AMD EPYC).", "Together these used 15 vCPU-hours."]}}